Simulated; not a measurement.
{"material": "GaN with Sc on 33.3% of the cation sites, as a (0001) film at +1% biaxial strain", "series": ["GaN with n Sc on cation sites, in a cell of 48 formula units, as a film at +1% strain: the number n changes", "GaN with 16 Sc on cation sites, in a cell of 48 formula units, as a film: the strain changes", "GaN with 16 X on cation sites, in a cell of 48 formula units, as a film at +1% strain: the element X changes"], "method": "Plane-wave PAW DFT in our DFT code, with static nuclei, in a neutral periodic cell of 48 formula units, Ga32Sc16N48. Structures were searched with the learned potential PET-MAD, which also proposed the steps, and relaxed on r²SCAN+rVV10's forces at the k-point (¼, ¼, ¼). Values in r²SCAN, PBEsol and LDA are each relaxed again in that functional, on its own lattice, and HSE06's are single points on the r²SCAN+rVV10 structures. Energies, gaps and charges are taken on four k-points that include Γ, after a search for lower electronic states, which also tries spin in the main method, and in the others if the gap is narrow. A gap is between the last filled and the first empty level there, a defect's included. The smooth cutoff is centred at 570 eV, or 510 eV in HSE06. The film is a bulk cell with no surfaces, whose plane is held at this strain from the same composition's stress-free wurtzite phase (positive is tensile). Its height is free. The cations are in one fixed quasi-random arrangement. Coordinations are Hoppe's effective ones, with their weighted bond lengths. The dopants' and vacancies' sites aren't searched again in the reversed state, so it can differ in energy. Uniform reversal is a climbing elastic band on which the columns of atoms along c are held in step. The atoms are otherwise free. A barrier is its top over the starting state. That top wasn't tested for a second unstable direction, so a lower way may lie beside it. The polarisation is half the charge that a reversal moves along c, by Berry phases. Those phases, and the images' and the reversed state's energies, are at (¼, ¼, ¼). The steepest slope is the field along c at which the band's own path would run downhill throughout. Nothing is relaxed in a field, so it only estimates the intrinsic coercive field. Real films switch by nuclei and moving walls, at lower fields. The free path holds no atoms, and its barrier depends on the cell's size. It was searched with PET-MAD, on which its way between the saddles rests. The other methods have only the saddle that is highest in the main one.", "known_errors": ["The checks against measurements give mean differences, for r²SCAN+rVV10 unless another method is named. Our marks were set beforehand. A value's is in brackets, and changes between compositions or stresses have to be within 50% of their size, with 80% going the right way.", "The polarisation, against the remanent one of AlScN, AlBN, AlYN, AlGdN, GaScN and ZnMgO films: 7% off on 15 values (mark 10%); the changes are 37% off; 6 of 6 go the right way. This met our marks.", "The steepest slope of a uniform reversal's energy against its polarisation, in stress-free cells, against alloy films' coercive fields: 4.0 times as large on 9 values (mark 50%). This missed our marks. In clamped AlScN it's 6 times. Films switch by nuclei and moving walls.", "That slope's relative changes, against those of coercive fields: the changes are 39% off; 12 of 14 go the right way. This met our marks.", "Barriers have no measured values. Other dopants weren't checked, nor the effects of vacancies.", "VASP's r²SCAN+rVV10 differs by 1% on 6 barriers (of 228 meV per formula unit on average).", "In undoped crystals, on 24 barriers (of 409 meV per formula unit on average), the differences from the RPA are 3% for r²SCAN+rVV10, 4% for r²SCAN, 8% for PBEsol, 4% for LDA and 2% for HSE06.", "The free path is searched twice, the second time harder, and the lower sound one is kept. ", "Our DFT code warns that the Berry phases' mesh is coarse, but 2×2×4 k-points changed 7 polarisations by 0.2% at most.", "Another quasi-random arrangement of the dopants changed 12 uniform barriers by 4% on average, and 19 meV per formula unit at most."], "starting_state": {"r²SCAN+rVV10": {"a_A": 3.332, "c_A": 5.133, "c_over_a": 1.541, "mean_u": 0.3913, "least_and_most_buckling_of_a_column_A": [0.42, 0.62], "volume_per_cation_site_A3": 24.68, "by_element": {"Ga": {"coordination": 4.0, "bond_A": 1.967, "bader_charge_e": 1.64}, "Sc": {"coordination": 4.0, "bond_A": 2.085, "bader_charge_e": 1.9}, "N": {"coordination": 3.9, "bond_A": 1.998, "bader_charge_e": -1.73}}, "mean_stress_in_the_plane_GPa": 2.8}, "gap_eV": {"r²SCAN+rVV10": 2.78, "HSE06": 3.58}}, "uniform_reversal": {"by the layered hexagonal structure": {"motion": "Each buckled layer flattens, and buckles the other way.", "barrier_meV_per_formula_unit": {"r²SCAN+rVV10": 265.6, "r²SCAN": 272.5, "PBEsol": 247.2, "LDA": 252.3, "HSE06": 276.2}, "polarisation_uC_per_cm2": {"r²SCAN+rVV10": 111.1, "r²SCAN": 111.5, "PBEsol": 111.4, "LDA": 112.9}, "steepest_slope_as_a_field_there_and_back_MV_per_cm": {"r²SCAN+rVV10": [22.1, 22.1], "r²SCAN": [22.4, 22.5], "PBEsol": [20.5, 20.5], "LDA": [21.3, 21.3]}, "reversed_state's_energy_meV_per_formula_unit": {"r²SCAN+rVV10": 0.7, "r²SCAN": 0.7, "PBEsol": 0.6, "LDA": 0.7}, "r²SCAN+rVV10": {"anions'_mean_travel_against_the_cations_A": 1.116, "effective_charge_of_an_anion_over_that_travel_e": -3.07, "images": {"charge_switched_uC_per_cm2": [0.0, 7.3, 19.0, 36.7, 58.8, 84.1, 111.2, 137.5, 163.0, 186.0, 203.5, 215.0, 222.2], "energy_meV_per_formula_unit": [0.0, 11.1, 44.4, 101.0, 173.9, 239.1, 265.4, 240.5, 175.8, 100.1, 44.1, 11.7, 0.7], "largest_force_left_eV_per_A": 0.03}}, "top": {"r²SCAN+rVV10": {"a_A": 3.332, "c_A": 4.755, "c_over_a": 1.427, "mean_u": 0.5002, "least_and_most_buckling_of_a_column_A": [-0.01, 0.0], "volume_per_cation_site_A3": 22.86, "by_element": {"Ga": {"coordination": 3.3, "bond_A": 1.896, "bader_charge_e": 1.68}, "Sc": {"coordination": 4.2, "bond_A": 2.067, "bader_charge_e": 1.88}, "N": {"coordination": 3.4, "bond_A": 1.942, "bader_charge_e": -1.75}}, "mean_stress_in_the_plane_GPa": -15.0}, "gap_eV": {"r²SCAN+rVV10": 2.38, "HSE06": 3.14}}}}, "lowest_free_path_found": {"search": "PET-MAD relaxed 10 paths, towards 1 reversed state. The one that was kept, by its r²SCAN+rVV10 top, began as the route by the layered hexagonal structure, taken by single columns. It has 20 high summits in PET-MAD, of which r²SCAN+rVV10 refined 2.", "barrier_meV_per_formula_unit": {"r²SCAN+rVV10": 79.9, "r²SCAN": 76.2, "PBEsol": 74.2, "LDA": 78.7, "HSE06": 74.9}, "r²SCAN+rVV10": {"barrier_eV_per_cell": 3.84, "barrier_over_the_lowest_uniform_one": 0.3, "columns_at_the_top": {"under a fifth of the way": 7, "on their way": 1, "over four fifths of the way": 16}}, "top": {"r²SCAN+rVV10": {"a_A": 3.332, "c_A": 5.178, "c_over_a": 1.554, "mean_u": 0.538, "least_and_most_buckling_of_a_column_A": [-0.65, 0.64], "volume_per_cation_site_A3": 24.9, "by_element": {"Ga": {"coordination": 3.9, "bond_A": 1.957, "bader_charge_e": 1.64}, "Sc": {"coordination": 4.0, "bond_A": 2.082, "bader_charge_e": 1.9}, "N": {"coordination": 3.8, "bond_A": 1.99, "bader_charge_e": -1.73}}, "mean_stress_in_the_plane_GPa": 1.0}, "gap_eV": {"r²SCAN+rVV10": 2.52, "HSE06": 3.32}}}, "changes": {"from": "GaN with Sc on 33.3% of the cation sites, as a (0001) film at 0% biaxial strain", "the barrier to uniform reversal by the layered hexagonal structure, in meV per formula unit": {"r²SCAN+rVV10": -54.2, "r²SCAN": -51.8, "PBEsol": -52.9, "LDA": -56.2, "HSE06": -52.9, "methods_agree_on_the_sign": "yes"}, "the barrier on the lowest free path found, in meV per formula unit": {"r²SCAN+rVV10": -7.7, "r²SCAN": -7.2, "PBEsol": -7.6, "LDA": -8.2, "HSE06": -6.9, "methods_agree_on_the_sign": "yes"}, "the polarisation that reverses by the layered hexagonal structure, in μC/cm²": {"r²SCAN+rVV10": -5.4, "r²SCAN": -5.1, "PBEsol": -5.4, "LDA": -5.7, "methods_agree_on_the_sign": "yes"}}, "r²SCAN+rVV10_structure_at_the_top_by_the_layered_hexagonal_structure": {"cell_A": [[9.996, 0.0, 0.0], [0.0, 11.543, 0.0], [0.0, 0.0, 9.511]], "fractional_positions": {"Ga": "0.0012 0.0151 0.9699; 0.1646 0.2515 0.9683; 0.9998 0.1617 0.2303; 0.9926 0.0038 0.4749; 0.1606 0.2498 0.4758; 0.9927 0.1717 0.7149; 0.1578 0.4185 0.7168; 0.9991 0.6738 0.2158; 0.1628 0.9222 0.2265; 0.9904 0.4995 0.4663; 0.9962 0.6677 0.7255; 0.1611 0.9208 0.7182; 0.3321 0.1639 0.2210; 0.4985 0.4054 0.2298; 0.5067 0.2453 0.4820; 0.3352 0.4971 0.9728; 0.5024 0.7402 0.9732; 0.5029 0.9190 0.2206; 0.5079 0.7501 0.4730; 0.5063 0.9136 0.7246; 0.8356 0.2511 0.9783; 0.6671 0.1610 0.2175; 0.6720 0.9977 0.4745; 0.8288 0.2477 0.4682; 0.6735 0.1643 0.7315; 0.8351 0.4167 0.7224; 0.6635 0.4988 0.9782; 0.8372 0.9214 0.2163; 0.6704 0.4990 0.4706; 0.8308 0.7522 0.4705; 0.6772 0.6693 0.7231; 0.8377 0.9202 0.7282", "Sc": "0.1641 0.4109 0.2254; 0.9989 0.4975 0.9723; 0.1656 0.7565 0.9714; 0.1575 0.7529 0.4728; 0.3325 0.9968 0.9714; 0.5017 0.2520 0.9725; 0.3378 0.0002 0.4727; 0.3283 0.1692 0.7227; 0.5089 0.4177 0.7206; 0.3365 0.6658 0.2251; 0.3337 0.4931 0.4741; 0.3367 0.6683 0.7206; 0.6691 0.9981 0.9713; 0.8286 0.4116 0.2243; 0.8330 0.7554 0.9721; 0.6679 0.6659 0.2251", "N": "0.9992 0.0012 0.2259; 0.1662 0.2354 0.2282; 0.9949 0.1676 0.4749; 0.1497 0.4139 0.4609; 0.9991 0.0070 0.7190; 0.1512 0.2575 0.7163; 0.9999 0.1766 0.9705; 0.1770 0.4129 0.9821; 0.9961 0.5120 0.2108; 0.1616 0.7577 0.2236; 0.9856 0.6608 0.4761; 0.1558 0.9264 0.4715; 0.9969 0.5018 0.7287; 0.1580 0.7558 0.7206; 0.0006 0.6676 0.9658; 0.1544 0.9278 0.9734; 0.3353 0.9997 0.2246; 0.4987 0.2421 0.2178; 0.3339 0.1773 0.4841; 0.5138 0.4079 0.4868; 0.3351 0.9900 0.7206; 0.5113 0.2430 0.7360; 0.3238 0.1696 0.9599; 0.4994 0.4246 0.9629; 0.3419 0.4904 0.2396; 0.5009 0.7599 0.2260; 0.3404 0.6717 0.4737; 0.5137 0.9127 0.4759; 0.3229 0.4936 0.7073; 0.5159 0.7502 0.7203; 0.3381 0.6592 0.9717; 0.5003 0.9005 0.9695; 0.6681 0.9976 0.2173; 0.8335 0.2365 0.2295; 0.6668 0.1610 0.4706; 0.8317 0.4131 0.4656; 0.6705 0.0001 0.7289; 0.8301 0.2534 0.7172; 0.6777 0.1698 0.9783; 0.8217 0.4122 0.9814; 0.6527 0.4912 0.2288; 0.8404 0.7596 0.2147; 0.6706 0.6648 0.4647; 0.8337 0.9156 0.4756; 0.6823 0.5088 0.7197; 0.8359 0.7556 0.7282; 0.6632 0.6595 0.9832; 0.8476 0.9278 0.9692"}}, "run_times": ["one route's r²SCAN+rVV10 relaxations and elastic bands in our DFT code, with starts and steps from PET-MAD (96 atoms): 1,418 s on 8 vCPUs (Intel Xeon).", "a search for paths with PET-MAD, and its r²SCAN+rVV10 saddles in our DFT code, 2 runs (96 atoms): 4,288 to 10,647 s each on 8 vCPUs (Intel Xeon).", "r²SCAN+rVV10 single points in our DFT code, with a search for lower electronic states and Bader charges (96 atoms): 723 s on 8 vCPUs (Intel Xeon).", "the phases, bands and saddle relaxed again in r²SCAN, in our DFT code, with steps from PET-MAD (96 atoms): 549 s on 8 vCPUs (AMD EPYC).", "r²SCAN single points in our DFT code, with a search for lower electronic states (96 atoms): 293 s on 8 vCPUs (Intel Xeon).", "the phases, bands and saddle relaxed again in PBEsol, in our DFT code, with steps from PET-MAD (96 atoms): 948 s on 8 vCPUs (Intel Xeon).", "PBEsol single points in our DFT code, with a search for lower electronic states (96 atoms): 136 s on 8 vCPUs (Intel Xeon).", "the phases, bands and saddle relaxed again in LDA, in our DFT code, with steps from PET-MAD (96 atoms): 698 s on 8 vCPUs (Intel Xeon).", "LDA single points in our DFT code, with a search for lower electronic states (96 atoms): 99 s on 8 vCPUs (Intel Xeon).", "HSE06 single points in our DFT code, with a search for lower electronic states (96 atoms): 1,848 s on 16 vCPUs (Intel Xeon).", "r²SCAN+rVV10 single points in our DFT code, with a search for lower electronic states and Berry phases (96 atoms): 551 s on 8 vCPUs (AMD EPYC).", "r²SCAN single points in our DFT code, with a search for lower electronic states and Berry phases (96 atoms): 509 s on 8 vCPUs (Intel Xeon).", "PBEsol single points in our DFT code, with a search for lower electronic states and Berry phases (96 atoms): 291 s on 8 vCPUs (Intel Xeon).", "LDA single points in our DFT code, with a search for lower electronic states and Berry phases (96 atoms): 127 s on 8 vCPUs (Intel Xeon)."]}